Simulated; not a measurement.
{"title": "CH₂* → CH* + H*, bridging the two atoms of one dimer (Ge and Ge) on Ge(001)-2×1", "sort": "decomposition of an adsorbed fragment", "process": "epitaxy on Ge from the vapour, or its doping, pretreatment or contamination", "equation": "CH₂* → CH* + H*", "surface": "Ge(001)-2×1: rows of dimers, eight to a cell. It is clean but for the reacting site. The site is the two atoms of one dimer (Ge and Ge), which the group bridges. In the equation, * marks a group on the surface.", "series": [{"series": "decomposition of an adsorbed fragment, as the reaction changes (crystal: Ge; face: (001)-2×1; cover of the other sites: none; bridging the two atoms of one dimer (Ge and Ge))", "what_changes": "the reaction", "here": "CH₂* → CH* + H*"}, {"series": "decomposition of an adsorbed fragment, as the crystal changes (reaction: CH₂* → CH* + H*; face: (001)-2×1; cover of the other sites: none; site: the two atoms of one dimer, bridged)", "what_changes": "the crystal", "here": "Ge, bridging the two atoms of one dimer (Ge and Ge)"}, {"series": "decomposition of an adsorbed fragment, as the site changes (reaction: CH₂* → CH* + H*; crystal: Ge; face: (001)-2×1; cover of the other sites: none)", "what_changes": "the site", "here": "bridging the two atoms of one dimer (Ge and Ge)"}], "method": {"slab": "The slab has 7 atomic layers, and was built at the bulk's r²SCAN+rVV10 lattice constants. Its lowest two layers are held, as is the underside's ending of H. The top's reconstruction and cover were chosen, and weren't tested against others. For this record DFT relaxed all but the 64 held atoms of the slab's 147 (Ge₁₁₂CH₃₄), in a periodic cell of 16.00 by 16.00 Å at 90° (2.56 nm²) that is 25 Å high.", "dft": "Plane-wave PAW DFT in our DFT code, with a cutoff of 510 eV (around which the plane waves fade out), the single k-point (0.25, 0.25), Gaussian smearing of 0.02 eV and a dipole correction. Structures were converged on r²SCAN+rVV10's own forces, to 0.03 eV/Å unless a doubt says otherwise, by our optimiser, in which a learned potential only chooses the next point. Each energy is then a single point with a search for lower electronic states, magnetic ones included. The values in HSE06-D3(BJ), rev-vdW-DF2 and RPBE are such single points on r²SCAN+rVV10's structures, and not those methods' own minima or saddles. RPBE has no dispersion term, so can put a state that dispersion binds, as it does a large adsorbed molecule, far too high.", "search": "Paths were searched with the potential PET-MAD (PET-MAD-S 1.6, learned from r²SCAN without spin), with D3(BJ) added. From 4 choices of reacting atoms it relaxed 100 poses with the bonds half made, tried to climb from 7 of them to saddles, and drove the bonds from 26 other starts, and found 2 paths, repeats included. 2 of the lowest paths were then tried in DFT. The record gives one that runs downhill from the gas if there is one, and otherwise the lowest, preferring those without side reactions. Each saddle has a negative curvature in DFT, and was followed down on both sides. A lower path, or another reaction altogether, may exist.", "zero_point_terms": "They are harmonic, from the vibrations of 9 atoms at and around the reacting bonds, with all the others held. Each is for r²SCAN+rVV10's own states, and needn't suit a method whose value is between others.", "warnings": "The optimiser's points go through the program's interface for dynamics, which can warn of a trajectory's energy whenever the search jumps to an unrelated structure. A real change of electronic state at a given structure shows against its single point, and is then listed as a doubt."}, "known_errors": ["This sort of step missed our check against measurements. Against a barrier that we estimated from the measured lifetime of SiH₃ on Si(001) and an assumed prefactor, with zero-point terms added and the lowest of our mechanisms, r²SCAN+rVV10 was 0.34 eV too low (36% of its size). On the same structures the error was 0.34 eV (37%) in HSE06-D3(BJ), 0.53 eV (56%) in rev-vdW-DF2, 0.40 eV (43%) in RPBE.", "In 94 random steps of this kind, a second search with two to four times the tries found a path more than 0.1 eV lower, or one with no barrier, in 6, where barriers averaged 1.0 eV. Six slower ones hadn't ended, and neither search can find a mechanism that wasn't among its routes.", "On our structures, mostly of non-metals, VASP's single points repeated 133 of r²SCAN+rVV10's barriers to 0.008 eV on average (1% of their mean size), and 159 reaction energies to 0.012 eV (1%). A finer k-mesh moved such values by under 0.01 eV on average (under 1%), and by 0.17 eV at most.", "Energies are electronic ones, extrapolated to no smearing, with no zero-point, thermal or entropy terms and no spin–orbit coupling. They hold for this slab and coverage, and the slab's size wasn't varied for this case."], "doubts": ["Some of these results are doubtful; see the notes after them."], "reacting_bonds": {"site_and_mechanism": "the group's H moves to a surface Ge atom that is two bonds from its site", "bonds_to_form": ["H147–Ge8"], "bonds_to_break": ["C145–H147"]}, "outcome": "One saddle was found on the path.", "values": [{"quantity": "barrier", "definition": "The energy of the saddle less that of the surface before the step.", "eV": {"r²SCAN+rVV10": 2.53, "HSE06-D3(BJ)": 2.74, "rev-vdW-DF2": 2.43, "RPBE": 2.49}, "agreement": "The slab's 3 methods with dispersion span 0.31 eV, or 12% of r²SCAN+rVV10's value.", "zero_point_term_to_add_eV": {"r²SCAN+rVV10": -0.18}}, {"quantity": "reverse barrier, with further reactions", "definition": "The energy of the saddle less that of the path's end. It isn't that of the equation as written, since other bonds have changed too (in the path's end, Ge11–Ge12 parted).", "eV": {"r²SCAN+rVV10": 1.02, "HSE06-D3(BJ)": 1.07, "rev-vdW-DF2": 0.83, "RPBE": 0.74}, "agreement": "The slab's 3 methods with dispersion span 0.24 eV, or 24% of r²SCAN+rVV10's value.", "zero_point_term_to_add_eV": {"r²SCAN+rVV10": -0.07}}, {"quantity": "reaction energy, with further reactions", "definition": "The energy of the path's end less that of the surface before the step. It's negative where the step releases energy. The product is the minimum in which this path ends, and may not be the lowest. It isn't that of the equation as written, since other bonds have changed too (in the path's end, Ge11–Ge12 parted).", "eV": {"r²SCAN+rVV10": 1.51, "HSE06-D3(BJ)": 1.67, "rev-vdW-DF2": 1.59, "RPBE": 1.75}, "agreement": "The slab's 3 methods with dispersion agree on the sign, and span 0.16 eV, or 11% of r²SCAN+rVV10's value. RPBE, without dispersion, has the same sign as r²SCAN+rVV10.", "zero_point_term_to_add_eV": {"r²SCAN+rVV10": -0.11}}, {"quantity": "reaction energy to the lowest product found", "definition": "The same equation's energy, to the lowest product of a separate search over sites and conformers, which a learned potential proposed and DFT relaxed. No path to that product was calculated. This case's series take this value. Its route or site, before it relaxed: the group's H moves to a surface Ge atom that is two bonds from its site. In it Ge7 is bonded to H147, Ge23, Ge19 and Ge8; C145 is bonded to H146, Ge11 and Ge12; H147 is bonded to Ge7.", "eV": {"r²SCAN+rVV10": 0.95, "HSE06-D3(BJ)": 1.09, "rev-vdW-DF2": 1.07, "RPBE": 1.16}, "agreement": "The slab's 3 methods with dispersion agree on the sign, and span 0.14 eV, or 15% of r²SCAN+rVV10's value. RPBE, without dispersion, has the same sign as r²SCAN+rVV10."}], "rate_constants": {"about": "log₁₀ of rates in s⁻¹ over one saddle at one site, by harmonic transition-state theory. Each takes its method's energies, and r²SCAN+rVV10's quantum vibrations of the atoms that the zero-point terms cover, with those under 50 cm⁻¹ raised to that. The spread is that of the methods with dispersion. It isn't the whole error, since tunnelling, other paths, anharmonic motion and the other atoms' entropy are left out. None is given where a barrier is too low for the theory, or from a molecule that the method binds by under 3kT. They haven't been checked against measurements, and aren't rates of growth or etching.", "tables": [{"of": "From the surface before the step over the saddle.", "rates": [{"celsius": 300, "log10_per_second": {"r²SCAN+rVV10": -7.7, "HSE06-D3(BJ)": -9.6, "rev-vdW-DF2": -6.8, "RPBE": -7.4}, "spread_in_decades": 2.8}, {"celsius": 400, "log10_per_second": {"r²SCAN+rVV10": -4.6, "HSE06-D3(BJ)": -6.2, "rev-vdW-DF2": -3.8, "RPBE": -4.3}, "spread_in_decades": 2.4}, {"celsius": 500, "log10_per_second": {"r²SCAN+rVV10": -2.3, "HSE06-D3(BJ)": -3.7, "rev-vdW-DF2": -1.6, "RPBE": -2.0}, "spread_in_decades": 2.1}]}]}, "states": {"about": "All of these are r²SCAN+rVV10's, unless a key names another method. An atom's number is its place in the cell, and a bonded neighbour is any atom within about 1.3 times the sum of the covalent radii, which at a saddle can be a mere contact. Energies count from the surface before the step, with any arriving gas far away. An imaginary wavenumber is from DFT's curvature along a direction that the optimiser's model gave, so its size is a lower limit. Stiff vibrations are the harmonic ones above 1300 cm⁻¹, of the atoms around the reacting bonds alone. Bader's charges are left out where their basins were doubtful, and on a slab with covalent bonds between like atoms, where their signs can mislead. Löwdin's are on another scale, and are too positive by the electrons that their orbitals miss, as their mean shows. A slab's gap and edges are those of the whole thin slab at its k-points, surface states and underside included, so they aren't the material's own. Those points omit Γ, so they can overstate even the slab's gap, and serve only to compare states. The dipole is the whole cell's, and is positive where its positive end is on top.", "in_order": [{"state": "the surface before the step", "is": "a minimum", "energy_eV": 0.0, "lengths_Å": {"H147–Ge8": 3.62, "C145–H147": 1.09}, "stiff_vibrations_per_cm": [1359, 3045, 3128], "bonded_neighbours_Å": {"Ge8": "Ge24 2.53, Ge20 2.53, Ge7 2.53", "C145": "H146 1.09, H147 1.09, Ge12 1.91, Ge11 2.08", "H147": "C145 1.09"}, "loewdin_charges_e": {"Ge8": -0.11, "C145": -0.69, "H147": 0.22, "mean of all atoms": 0.03}, "gap_eV": {"r²SCAN+rVV10": 0.61, "HSE06-D3(BJ)": 0.93}, "band_edges_from_the_vacuum_eV": {"r²SCAN+rVV10": {"highest_filled": -4.9, "lowest_empty": -4.3}, "HSE06-D3(BJ)": {"highest_filled": -4.98, "lowest_empty": -4.05}}, "dipole_e_Å": 0.03}, {"state": "the path's start", "is": "a minimum", "energy_eV": 0.0, "lengths_Å": {"H147–Ge8": 3.61, "C145–H147": 1.09}}, {"state": "the saddle", "is": "a saddle", "energy_eV": 2.53, "lengths_Å": {"H147–Ge8": 1.65, "C145–H147": 2.06}, "angles_deg": {"C145–H147–Ge8": 131}, "imaginary_wavenumber_per_cm": 772, "stiff_vibrations_per_cm": [1423, 3073], "bonded_neighbours_Å": {"Ge8": "H147 1.65, Ge24 2.45, Ge7 2.47, Ge20 2.55", "C145": "H146 1.09, Ge12 1.87, Ge11 2.01", "H147": "Ge8 1.65"}, "loewdin_charges_e": {"Ge8": 0.02, "C145": -0.71, "H147": 0.05, "mean of all atoms": 0.03}, "gap_eV": {"r²SCAN+rVV10": 0.58, "HSE06-D3(BJ)": 0.89}, "dipole_e_Å": -0.04}, {"state": "the path's end", "is": "a minimum", "energy_eV": 1.51, "lengths_Å": {"H147–Ge8": 1.54, "C145–H147": 4.89}, "stiff_vibrations_per_cm": [2057, 2975], "bonded_neighbours_Å": {"Ge8": "H147 1.54, Ge20 2.44, Ge24 2.46, Ge7 2.50", "C145": "H146 1.10, Ge12 1.88, Ge11 1.94", "H147": "Ge8 1.54"}, "loewdin_charges_e": {"Ge8": 0.11, "C145": -0.57, "H147": -0.01, "mean of all atoms": 0.03}, "gap_eV": {"r²SCAN+rVV10": 0.53, "HSE06-D3(BJ)": 0.85}, "dipole_e_Å": -0.12}]}, "structures": {"about": "Positions in Å of the reacting groups and the atoms that hold them, with the vacuum along +z. The slab is periodic in its plane, so two bonded atoms may be printed a cell apart. The minima and saddles are r²SCAN+rVV10's.", "the path's start": "Ge7 9.00 3.99 14.92; Ge8 11.39 3.99 15.76; Ge11 8.19 8.00 15.75; Ge12 11.43 8.00 15.16; Ge20 11.92 2.13 14.13; Ge24 11.90 5.84 14.12; C145 10.12 7.99 16.55; H146 10.16 8.88 17.17; H147 10.16 7.09 17.15", "the saddle": "Ge7 8.81 3.92 14.81; Ge8 11.17 4.25 15.46; Ge11 8.42 7.68 15.91; Ge12 11.45 7.93 15.23; Ge20 11.95 2.13 14.26; Ge24 11.89 5.98 13.88; C145 10.29 7.33 16.56; H146 10.34 7.81 17.54; H147 10.93 5.37 16.65", "the path's end": "Ge7 8.81 3.97 14.86; Ge8 11.27 4.01 15.25; Ge11 8.12 7.97 15.83; Ge12 11.80 8.04 15.60; Ge20 11.94 1.99 14.05; Ge24 11.93 6.08 14.10; C145 9.99 8.49 15.88; H146 10.01 9.48 16.36; H147 11.59 3.96 16.75"}, "notes_on_the_results": {"doubts": ["As relaxed, the surface differs from the surface as it was built and described: it has lost 1 Ge–Ge bond.", "The search met a form of the surface 0.24 eV below the one that it began from, and energies count from the lower. A state that doesn't share that form may be too high by about as much.", "By the path's end, Ge11–Ge12 parted too. The equation doesn't show that, and the energies include it."]}, "run_times": ["relaxations with the learned potential PET-MAD and D3(BJ) (147 atoms): 32 s on 8 vCPUs (Intel Xeon).", "r²SCAN+rVV10 relaxation in our DFT code, with the learned potential PET-MAD choosing the steps, 12 runs (147 to 149 atoms): 116 to 1,804 s each on 16 vCPUs (AMD EPYC, Intel Xeon).", "r²SCAN+rVV10 single point in our DFT code, with a search for lower electronic states, 12 runs (147 atoms): 417 to 1,133 s each on 16 vCPUs (AMD EPYC, Intel Xeon).", "search for the step's paths with the learned potential PET-MAD and D3(BJ) (147 atoms): 2,150 s on 16 vCPUs (AMD EPYC).", "r²SCAN+rVV10 search for saddles and their ends in our DFT code, with the learned potential PET-MAD choosing the steps (147 atoms): 2,408 s on 16 vCPUs (AMD EPYC).", "rev-vdW-DF2 single point in our DFT code, with a search for lower electronic states, 2 runs (147 atoms): 190 to 673 s each on 16 vCPUs (AMD EPYC, Intel Xeon).", "RPBE single point in our DFT code, with a search for lower electronic states, 2 runs (147 atoms): 220 to 288 s each on 16 vCPUs (Intel Xeon).", "HSE06-D3(BJ) single point in our DFT code, with a search for lower electronic states, 2 runs (147 atoms): 40 to 46 s each on one H100.", "rev-vdW-DF2 single points on 2 structures in our DFT code, with a search for lower electronic states (147 atoms): 1,247 s on 16 vCPUs (Intel Xeon).", "RPBE single points on 2 structures in our DFT code, with a search for lower electronic states (147 atoms): 913 s on 16 vCPUs (Intel Xeon).", "HSE06-D3(BJ) single points on 2 structures in our DFT code, with a search for lower electronic states (147 atoms): 88 s on one H100.", "r²SCAN+rVV10 force constants by finite differences in our DFT code, 3 runs (147 atoms): 1,568 to 3,639 s each on 16 vCPUs (AMD EPYC, Intel Xeon).", "search for the lowest product with the learned potential PET-MAD and D3(BJ) (147 atoms): 462 s on 16 vCPUs (AMD EPYC)."]}